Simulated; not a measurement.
{"formula": "RbV(SO4)2", "space_group": "P-3", "property": "band gap", "method": {"name": "HSE06, without phonons or spin–orbit coupling", "program": "dft", "known_error": "In our tests on seven magnetic oxides of Ti or V, HSE06's gap was 0.9 to 2.2 eV wider than the measured one."}, "notes": ["The least direct gap is taken within one spin.", "Excitations within a partly filled d shell can absorb light far below this gap.", "The remaining notes are on the crystal's structure and ground state.", "r²SCAN+U can choose the wrong magnetic order, or give one to a crystal that really has none."], "caution": "The crystal's structure or ground state is in some doubt; see the notes after the results.", "structure": {"cell": {"a": 4.853, "c": 8.367}, "sites": [["Rb", "1a", 0, 0, 0], ["V", "1b", 0, 0, 0.5], ["S", "2d", "1/3", "2/3", 0.2973], ["O", "2d", "1/3", "2/3", 0.1239], ["O", "6g", 0.0665, 0.3604, 0.3575]], "relaxed_in": "r²SCAN+U (U = 1 eV on V)", "starting_structure": "a calculated one from the Open Quantum Materials Database"}, "values": {"band_gap_eV": 3.27, "gap_type": "indirect", "valence_top_at": "L", "conduction_bottom_at": "Γ", "least_direct_gap_eV": 3.45, "least_direct_gap_at": "L", "sizes_of_the_largest_moments_within_atomic_spheres_μB": {"V": 1.58}}, "ground_state": {"method": "r²SCAN+U", "program": "dft", "energy_above_hull_meV_per_atom": 0, "band_gap_eV": 1.6, "magnetic_order": "ferromagnetic", "kind_of_order_is_decided_in_this_method": false}, "notes_on_the_results": {"notes": ["Both edges belong to the majority spin.", "The remaining notes are on the crystal's structure and ground state.", "The magnetic order is undecided, since the lowest states are too close to rank with confidence."]}, "run_times": {"this_property": ["HSE06 single point with band energies (12 atoms, 48 k-points, bands at 2 k-points, spin-polarised): 30 s on 16 vCPUs (Intel Xeon)."]}}